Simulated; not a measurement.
{"formula": "CsCaCdI5", "space_group": "C2/c", "property": "Bader charges", "method": {"name": "r²SCAN+rVV10, with Bader's analysis of the density", "program": "our DFT code", "known_error": "In our tests on over 100 crystals, our DFT code's and VASP's mean charges of an element differed by 0.01 e in the median, and by about 0.3 e at most, in perchlorates, where our DFT code's match a calculation with all the electrons."}, "notes": ["Sites are numbered by element in the order of the structure's list, and are given only where an element's atoms differ by 0.05 e or more.", "A Bader charge is not an oxidation state: in a salt it's usually smaller, and in an alloy it also counts how the atoms share the space.", "Our own script averages the atoms' charges, and gives any maximum of the density on a bond between two like atoms of a non-metal or metalloid to those atoms.", "The values leave out spin–orbit coupling.", "The remaining notes are on the crystal's structure and ground state.", "The gap of a halide in r²SCAN+rVV10 is typically 25 to 35% too narrow, by our tests.", "With spin–orbit coupling a gap in r²SCAN+rVV10 is usually too narrow, so it needn't be nearer the real one than the gap without."], "structure": {"cell": {"a": 10.343, "b": 13.68, "c": 11.137, "beta": 112.15}, "sites": [["Cs", "4e", 0, 0.3551, 0.25], ["Ca", "4a", 0, 0, 0], ["Cd", "4e", 0, 0.6845, 0.25], ["I", "4e", 0, 0.0814, 0.25], ["I", "8f", 0.1212, 0.2089, 0.6062], ["I", "8f", 0.1909, 0.4258, 0.9556]], "relaxed_in": "r²SCAN+rVV10", "starting_structure": "a calculated one from the Alexandria database"}, "values": {"mean_charges_e": {"Cs": 0.83, "Ca": 1.53, "Cd": 0.84, "I": -0.64}, "charges_of_unlike_sites_e": {"I1": -0.76, "I2": -0.61, "I3": -0.62}, "mean_basin_volumes_Å3": {"Cs": 41.1, "Ca": 14.8, "Cd": 23.1, "I": 55.5}}, "ground_state": {"method": "r²SCAN+rVV10", "program": "our DFT code", "energy_above_hull_meV_per_atom": 49, "magnetic_order": "none"}, "notes_on_the_results": {"notes": ["The basins leave out 2% of the cell, where the density is under 0.001 electrons per bohr³."]}, "run_times": {"this_property": ["Our DFT code, r²SCAN+rVV10 single point with Bader charges (16 atoms, 63 k-points): 26 s on 16 vCPUs (AMD EPYC)."]}}